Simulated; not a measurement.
{"material": "amorphous Hf₉₂Al₈ oxide", "nominal_atomic_percent": {"Al": 2.7, "Hf": 31.08, "O": 66.22}, "how_its_cells_were_made": "The learned potential PET-MAD-S 1.6 cooled 6 melts of about 100 atoms (starting temperature 4100 to 4500 K) at 91 to 99 K/ps, with its pressure corrected to DFT's, to 45% of their starting temperature, and then to 300 K in a few ps. VASP, in r²SCAN+rVV10 without spin, then relaxed each glass's atoms and volume at 0 K. Springs kept the hot anions from pairing. So fast a quench leaves more disorder than a real glass has, and the composition may really crystallise or unmix.", "cell": "Number 6 of 6. One cell's values scatter about the glass's.", "atoms_in_the_cell": {"Al": 2, "Hf": 32, "O": 67}, "structure": {"method": "A learned potential's quench, last relaxed in r²SCAN+rVV10 by our DFT code.", "cubic_cell_side_angstrom": 10.833, "positions_angstrom": {"Al": [[8.45, 3.74, 7.92], [9.75, 3.17, 4.08]], "Hf": [[0.47, 0.55, 9.47], [10.14, 6.04, 2.98], [5.88, 8.15, 4.74], [7.04, 4.23, 4.77], [1.06, 2.82, 6.67], [10.39, 9.23, 4.49], [2.26, 6.82, 5.77], [1.8, 10.04, 6.87], [2.76, 3.88, 9.87], [2.7, 9.47, 3.58], [10.19, 0.45, 2.11], [7.21, 6.55, 7.21], [6.02, 10.31, 7.53], [2.93, 1.88, 1.56], [7.92, 8.92, 2.24], [2.1, 4.49, 3.35], [9.2, 9.48, 7.73], [2.8, 6.83, 1.01], [8.17, 5.88, 10.59], [3.12, 9.74, 10.53], [6.25, 8.51, 10.27], [5.82, 2.86, 9.86], [4.01, 4.1, 6.7], [10.74, 5.52, 8.57], [0.17, 8.38, 0.05], [4.2, 1.49, 4.75], [5.78, 0.24, 1.94], [7.94, 0.72, 9.95], [7.63, 0.52, 4.67], [0.14, 3.25, 0.71], [3.75, 7.32, 8.74], [7.77, 3.52, 1.52]], "O": [[0.75, 6.94, 1.41], [8.58, 5.56, 1.75], [4.72, 9.23, 8.88], [9.33, 2.47, 2.45], [9.93, 6.91, 9.99], [7.65, 9.19, 4.42], [7.46, 7.57, 0.72], [1.43, 8.59, 5.04], [9.41, 0.55, 8.64], [4.43, 7.94, 0.03], [0.2, 4.3, 2.49], [6.03, 1.33, 3.6], [0.51, 3.04, 4.79], [0.91, 6.41, 7.17], [6.68, 4.47, 10.78], [0.75, 9.95, 3.05], [0.97, 1.65, 1.96], [6.08, 8.34, 6.71], [2.86, 4.91, 5.24], [7.86, 10.67, 6.62], [9.05, 4.82, 4.29], [10.64, 9.78, 6.41], [3.75, 0.33, 2.99], [10.2, 3.7, 7.57], [7.93, 0.11, 2.53], [3.29, 5.86, 2.6], [9.43, 7.91, 3.28], [3.4, 5.76, 10.11], [6.54, 4.05, 2.91], [9.61, 9.47, 1.13], [9.83, 1.26, 0.17], [7.24, 4.48, 6.85], [1.21, 10.29, 0.27], [6.59, 6.32, 5.09], [5.49, 0.17, 5.75], [8.28, 2.48, 4.98], [1.5, 2.16, 10.21], [0.85, 1.06, 7.44], [5.84, 9.14, 2.7], [2.86, 8.75, 1.72], [10.71, 9.33, 9.07], [2.73, 8.3, 7.28], [3.03, 2.37, 6.2], [0.94, 6.15, 4.21], [6.9, 10.13, 0.46], [7.77, 2.61, 9.03], [2.1, 4.06, 7.89], [8.62, 5.39, 8.58], [4.1, 6.12, 7.17], [6.82, 1.86, 0.68], [0.83, 4.69, 10.1], [6.01, 0.92, 8.98], [2.38, 10.56, 8.81], [2.8, 10.78, 5.33], [7.5, 9.57, 8.95], [2.06, 7.94, 10.0], [2.21, 3.83, 1.19], [3.29, 2.78, 3.34], [3.88, 8.06, 4.57], [6.48, 6.85, 9.09], [8.8, 7.62, 7.02], [4.17, 0.33, 0.59], [5.32, 3.24, 5.43], [4.17, 2.79, 0.16], [4.55, 3.66, 8.6], [9.25, 4.02, 0.03], [9.68, 0.25, 4.19]]}}, "density": {"method": "The volume that VASP's r²SCAN+rVV10 gave after the learned potential's quench.", "known_error": "It was 4% from the measured density (root mean square) in 45 oxide glasses and dense films.", "g_per_cm3": 8.93}, "thermal_conductivity": {"method": "Calculated by the harmonic theory of Allen and Feldman, in r²SCAN+rVV10 without spin, by our plane-wave PAW DFT code. That relaxed the cell's atoms again at its volume, to 0.003 eV/Å, and found its force constants by perturbation theory, at 500 eV and Γ. They were interpolated to 4×4×4 wavevectors, with the long-ranged forces of the Born charges. A mode's diffusivity sums its couplings to the others by the heat flux, and we gave that sum's delta function a Gaussian's standard deviation of 1.1 meV, which is four spacings of the lower half of the modes. The modes have Bose–Einstein statistics, and the structure is frozen at every temperature. Anharmonicity, the long free paths of sound waves, any electrons' heat and a film's interfaces are left out.", "known_error": "It usually reads low, and it failed its check on films. For about 55 bulk oxide glasses at room temperature, it gave a median 0.8 of the measured value, and 0.65 to 1.1 for eight in ten. About a quarter of those were measured as diffusivities, which we multiplied by our own heat capacities. For 19 oxide and nitride films the median was 0.8 too, but that range was 0.5 to 1.6, and it predicted the changes between one laboratory's films no better than assuming none. In–Zn and In–Ga–Zn oxides read 0.45 to 0.75, and no oxide of Hf or Zr could be checked. Other temperatures are nearly unchecked, and the cold values can be much lower still, as Si₃N₄'s was at 100 K.", "cautions": ["Some of these results are doubtful; see the notes after them."], "at_300_k_w_per_m_k": 0.806, "along_x_y_and_z_at_300_k_w_per_m_k": [0.763, 0.798, 0.856], "by_temperature_w_per_m_k": {"100 K": 0.386, "150 K": 0.534, "200 K": 0.652, "250 K": 0.741, "300 K": 0.806, "400 K": 0.889, "500 K": 0.937, "600 K": 0.965}, "notes_on_the_results": {"cautions": ["In this cell, the Bragg reflections are near or over our limit for a glass, so there may be some crystalline order."]}}, "dielectric_response": {"method": "Perturbation theory in r²SCAN+rVV10 by our DFT code, on a shifted 2×2×2 mesh, with the ions' part from the harmonic modes at Γ. One soft mode can dominate that part in a cell.", "known_error": "These weren't themselves checked against measurements. In 356 oxide cells both constants were a median 2% above those of a method in VASP, whose static constant erred by about 25% against measured oxides. That one was 1.6 to 1.8 times too high for five of nine films with much La or Zr, and only 0.4 to 0.6 of the four highest measured constants, those of Nb₂O₅, SrTa₂O₆, LaLuO₃ and a bismuth borate.", "electronic_dielectric_constant": 4.19, "static_dielectric_constant": 18.9, "mean_born_charges_e": {"Al": 2.97, "Hf": 4.94, "O": -2.45}}, "run_times": ["r²SCAN+rVV10 relaxation, perturbation theory with a field and Allen–Feldman sums in our DFT code (101 atoms): 885 s on 16 vCPUs (AMD EPYC)."]}